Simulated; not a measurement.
{"formula": "Y3Ir2Al3", "space_group": "Pnma", "property": "Mössbauer parameters", "of": {"nucleus": "193Ir"}, "method": {"name": "r²SCAN", "program": "dft", "known_error": "These runs use's own PAW data, which differ from the ground state's."}, "notes": ["Spin–orbit coupling is left out, which can move the gradients at and beside Ir. In our tests it moved some heavy elements' by next to nothing, and Bi's in Bi₂Se₃ by over half.", "Where the asymmetry is near 1, the signs and Vzz's axis say little."], "values": {"sites": {"Ir": {"isomer_shift_mm_per_s": 1.48, "quadrupole_splitting_mm_per_s": -2.3, "Vzz_1e21_V_per_m2": -13.3, "asymmetry": 0.88, "Vzz_axis": "at 39° to its shortest bond (to Al)"}}}, "structure": {"cell": {"a": 7.679, "b": 15.053, "c": 5.832}, "sites": [["Y", "4c", 0.1664, 0.25, 0.1327], ["Y", "8d", 0.0323, 0.1085, 0.6085], ["Ir", "8d", 0.1355, 0.6052, 0.8724], ["Al", "4c", 0.3249, 0.25, 0.6141], ["Al", "8d", 0.1592, 0.036, 0.0987]], "relaxed_in": "r²SCAN", "starting_structure": "a calculated one from the Alexandria database"}, "ground_state": {"method": "r²SCAN", "program": "dft", "energy_above_hull_meV_per_atom": 66, "magnetic_order": "none"}, "notes_on_the_results": {"notes": ["The parameters are for atoms at rest. Velocities are for the γ ray of 73 keV. The splitting has the sign of eQVzz, for the ground level's tabulated quadrupole moment Q of +751 mb (Stone, IAEA, INDC(NDS)-0833, 2021).", "By Löwdin's projections in the DFT code, Ir's d orbitals hold 8.17 electrons, and dxy + dx²−y² − (dxz + dyz)/2 − dz² is +0.05, with z along the axis of Vzz. These counts move charge from anions to cations, so they compare only between sites with like neighbours, and to about 0.03 electron. A positive imbalance makes Vzz more positive, but uneven p orbitals, which aren't counted, often outweigh it.", "The isomer shift is against Ir metal, from the density at the nucleus by a straight line that is fitted to the measured shifts of 7 sites. So few sites make the known error itself unsure, and five of them are complex ions, which we calculated in salts of our own choice."]}, "run_times": {"this_property": ["r²SCAN single point with electric field gradients (32 atoms, 168 k-points): 3.2 min on 4 vCPUs (Intel Xeon).", "r²SCAN single point with electric field gradients on a coarser k-mesh as a check (32 atoms, 80 k-points): 95 s on 4 vCPUs (Intel Xeon).", "r²SCAN single point (32 atoms, 140 k-points): 56 s on 16 vCPUs (Intel Xeon).", "Together these used 34 vCPU-minutes."]}}